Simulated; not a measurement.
{"formula": "Nb6FeAl", "space_group": "Pm-3", "property": "altermagnetism and spin splitting", "method": {"name": "r²SCAN", "program": "dft", "known_error": "Its classing of a given order agreed with a second analysis for all 137 antiferromagnets in our tests, so it is as sure as the calculated order and structure."}, "notes": ["In the calculated order, spins are opposed in all of the Fe–Fe pairs at 5.14 Å and in none at 7.27 Å. The real crystal's pattern can be another.", "The remaining notes are on the crystal's structure and ground state.", "r²SCAN puts the magnetic metals Cr, Fe and Co too low in energy beside many of their compounds, so one that has been made can seem unstable, most of all where that element is among its competing phases.", "r²SCAN can give a metal moments that are too large, or that the real one lacks, and can choose the wrong order."], "values": {"is_altermagnet": false, "largest_spin_moment_within_a_sphere_μB": 2.44}, "structure": {"cell": {"a": 5.14}, "sites": [["Nb", "6f", 0.2437, 0, 0.5], ["Fe", "1a", 0, 0, 0], ["Al", "1b", 0.5, 0.5, 0.5]], "relaxed_in": "r²SCAN", "starting_structure": "a calculated one from the Alexandria database"}, "ground_state": {"method": "r²SCAN", "program": "dft", "energy_above_hull_meV_per_atom": 27, "magnetic_order": "antiferromagnetic"}, "notes_on_the_results": {"notes": ["It isn't an altermagnet, since a translation takes one spin's atoms to the other's, which makes the two spins' bands the same at every k-point. None of the orders that were searched is one."]}}